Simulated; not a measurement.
{"formula": "Mn3OF8", "space_group": "P-1", "property": "orbital make-up of the electronic states", "method": {"name": "r²SCAN+U (U = 1.7 eV on Mn), with Löwdin's projections of the states", "program": "our DFT code", "known_error": "In our tests on eleven compounds of Cr to Ni, VASP's U, which acts on other orbitals than our DFT code's, gave the d states 1 to 9 points more of the valence edge, in one made the lowest empty state another band's, and moved the d states' centre up by up to 0.4 eV and the anion's p down by up to 0.6 in the five where those were compared, while another choice of orbitals often changes a share by 10 to 60% of itself."}, "notes": ["Our DFT code projects the states on free atoms' orbitals, made orthogonal by Löwdin's method, and our own script averages over energy, so counts and shares are approximate.", "A shell's centre is the mean energy of the middle 80% of its filled states, over all its element's atoms, and its marks are the means around their 10% and 90% points. Its count includes its share of the bonds, so a formally empty shell has one too.", "What a shell has below the lowest energy that is counted, as in the 2s bands of N, O and F, is left out, so its count can be short.", "Energies are from the valence-band top, and states are counted down to −12 eV. A shell may have gaps between its marks, so its centre is a mean and needn't be a level. Weight in a distant band can pull a mark far out, and the centre too.", "The U lowers the filled states of the shell that it acts on and raises the empty ones, so these figures depend on its size.", "The shares of the highest filled and the lowest empty state are means over any states that are degenerate with them. Those within 0.3 eV can differ, since a flatter band nearby can outweigh that state.", "The rest of the states lies in shells that aren't named, such as most elements' outer s, or in no orbital, as between the atoms. Most metals' empty p shells aren't projected on, so their neighbours' counts and shares take in part of that weight.", "The remaining notes are on the crystal's structure and ground state.", "In our tests on five chlorides and bromides, the gap in r²SCAN with a U was up to 1.5 eV too narrow. We have tested no fluoride, whose gap may be several eV too narrow.", "r²SCAN+U can choose the wrong magnetic order, or give one to a crystal that really has none.", "With a U, an order of the d orbitals can distort a crystal far more than it really does."], "caution": "The crystal's structure or ground state is in some doubt; see the notes after the results.", "structure": {"cell": {"a": 4.903, "b": 4.965, "c": 13.344, "alpha": 89.39, "beta": 88.32, "gamma": 60.89}, "sites": [["Mn", "1a", 0, 0, 0], ["Mn", "1b", 0, 0, 0.5], ["Mn", "2i", 0.3307, 0.3571, 0.3284], ["Mn", "2i", 0.3514, 0.3518, 0.828], ["O", "2i", 0.3497, 0.6369, 0.2543], ["F", "2i", 0.0019, 0.6224, 0.7398], ["F", "2i", 0.0419, 0.6657, 0.4182], ["F", "2i", 0.0709, 0.3067, 0.9111], ["F", "2i", 0.2779, 0.056, 0.42], ["F", "2i", 0.302, 0.6907, 0.9176], ["F", "2i", 0.3102, 0.9565, 0.0867], ["F", "2i", 0.3579, 0.6957, 0.5885], ["F", "2i", 0.3982, 0.9739, 0.745]], "relaxed_in": "r²SCAN+U (U = 1.7 eV on Mn)", "starting_structure": "a calculated one from the Materials Project"}, "values": {"filled_shells": {"Mn 3d": {"electrons_per_atom": 4.7, "centre_eV": -4.21, "lower_mark_eV": -6.7, "upper_mark_eV": -1.3}, "O 2p": {"electrons_per_atom": 4.8, "centre_eV": -2.63, "lower_mark_eV": -5.6, "upper_mark_eV": -0.5}, "F 2p": {"electrons_per_atom": 5.6, "centre_eV": -4.29, "lower_mark_eV": -6.5, "upper_mark_eV": -2.5}}, "shares_within_0.3_eV_of_the_valence_band_top_percent": {"Mn 3d": 50, "F 2p": 34, "O 2p": 13, "the rest": 3}, "shares_within_0.3_eV_of_the_conduction_band_bottom_percent": {"Mn 3d": 63, "F 2p": 24, "O 2p": 8, "the rest": 5}, "shares_of_the_highest_filled_state_percent": {"Mn 3d": 49, "F 2p": 33, "O 2p": 15, "the rest": 3}, "shares_of_the_lowest_empty_state_percent": {"Mn 3d": 63, "F 2p": 21, "O 2p": 11, "the rest": 6}, "other_spins_edge_below_the_valence_band_top_eV": 1.29, "other_spins_edge_above_the_conduction_band_bottom_eV": 1.94, "top_and_bottom_have_opposite_spins": false}, "ground_state": {"method": "r²SCAN+U", "program": "our DFT code", "energy_above_hull_meV_per_atom": 55, "magnetic_order": "ferromagnetic"}, "notes_on_the_results": {"notes": ["The remaining notes are on the crystal's structure and ground state.", "The crystal's relaxation began in space group C2/c with 24 atoms in the primitive cell, and didn't keep that symmetry.", "The electrons with a U may settle in several states, and this is the lowest that a search found in this cell."]}, "run_times": {"this_property": ["Our DFT code, r²SCAN+U single point with density of states (48 atoms, 72 k-points, 420-point k-mesh for the density of states, spin-polarised): 16 min on 16 vCPUs (Intel Xeon)."]}}